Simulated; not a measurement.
{"formula": "Mg2ScNbO6", "space_group": "R3", "property": "orbital make-up of the electronic states", "method": {"name": "r²SCAN, with Löwdin's projections of the states", "program": "our DFT code", "known_error": "In our tests on 61 crystals, our DFT code and VASP agreed within 0.05 eV on a centre and 1 point on a share nine times in ten, but another choice of orbitals often changes a share by 10 to 60% of itself, and typically moves a centre by 0.1 eV, or by 0.3 for an early metal's d and 0.7 for a metal's p."}, "notes": ["Our DFT code projects the states on free atoms' orbitals, made orthogonal by Löwdin's method, and our own script averages over energy, so counts and shares are approximate.", "A shell's centre is the mean energy of the middle 80% of its filled states, over all its element's atoms, and its marks are the means around their 10% and 90% points. Its count includes its share of the bonds, so a formally empty shell has one too.", "What a shell has below the lowest energy that is counted, as in the 2s bands of N, O and F, is left out, so its count can be short.", "Energies are from the valence-band top, and states are counted down to −12 eV. A shell may have gaps between its marks, so its centre is a mean and needn't be a level. Weight in a distant band can pull a mark far out, and the centre too.", "The shares of the highest filled and the lowest empty state are means over any states that are degenerate with them. Those within 0.3 eV can differ, since a flatter band nearby can outweigh that state.", "The rest of the states lies in shells that aren't named, such as most elements' outer s, or in no orbital, as between the atoms. Most metals' empty p shells aren't projected on, so their neighbours' counts and shares take in part of that weight.", "The d shell of Sc is wide enough to take in part of the neighbours' states, so its weight in the filled states can be too high.", "The remaining notes are on the crystal's structure and ground state.", "In a wide-gap oxide of Ti, V, Nb, Ta, Mo or W, the gap in r²SCAN is typically 0 to 15% below the measured edge of absorption, by our tests."], "structure": {"cell": {"a": 5.201, "c": 14.048}, "sites": [["Mg", "3a", 0, 0, 0], ["Mg", "3a", 0, 0, 0.4969], ["Sc", "3a", 0, 0, 0.7118], ["Nb", "3a", 0, 0, 0.2074], ["O", "9b", 0.0324, 0.3447, 0.2696], ["O", "9b", 0.0401, 0.6702, 0.7735]], "relaxed_in": "r²SCAN", "starting_structure": "a calculated one from the Alexandria database"}, "values": {"filled_shells": {"Sc 3d": {"electrons_per_atom": 1.2, "centre_eV": -2.28, "lower_mark_eV": -4.0, "upper_mark_eV": -0.6}, "Nb 4d": {"electrons_per_atom": 2.5, "centre_eV": -3.48, "lower_mark_eV": -4.3, "upper_mark_eV": -1.8}, "O 2p": {"electrons_per_atom": 5.1, "centre_eV": -1.81, "lower_mark_eV": -3.9, "upper_mark_eV": -0.3}}, "shares_within_0.3_eV_of_the_valence_band_top_percent": {"O 2p": 95, "Sc 3d": 2, "Nb 4d": 1, "the rest": 2}, "shares_within_0.3_eV_of_the_conduction_band_bottom_percent": {"Nb 4d": 66, "O 2p": 17, "Sc 3d": 10, "the rest": 7}, "shares_of_the_highest_filled_state_percent": {"O 2p": 97, "Sc 3d": 1, "the rest": 2}, "shares_of_the_lowest_empty_state_percent": {"Nb 4d": 65, "O 2p": 15, "Sc 3d": 13, "the rest": 7}}, "ground_state": {"method": "r²SCAN", "program": "our DFT code", "energy_above_hull_meV_per_atom": 21, "magnetic_order": "none"}, "run_times": {"this_property": ["Our DFT code, r²SCAN single point with density of states (10 atoms, 6×6×6 k-mesh, 13×13×13 k-mesh for the density of states): 17 s on 16 vCPUs (AMD EPYC)."]}}